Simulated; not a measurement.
{"material": "amorphous Hf₈₀Ti₂₀ oxide", "family": "amorphous high-κ oxides", "design": {"base": "Hf", "second": "Ti", "second_percent": 20, "third": null, "third_percent": 0, "fourth": null, "fourth_percent": 0, "nitrogen": 0}, "nominal_atomic_percent": {"Hf": 26.67, "O": 66.67, "Ti": 6.67}, "method": "One cell of this glass, which learned potentials quenched from the melt and DFT then relaxed. One cell's values scatter about the glass's. Springs kept the hot anions from pairing. So fast a quench leaves more disorder than a real glass has, and the composition may really crystallise or unmix. VASP then calculated the cells in r²SCAN+rVV10 at one k-point, without spin. A cell counts as relaxed if no force is over 0.15 eV/Å. A learned potential proposes how the ions follow a strain or a field, and directions in which it slides are pinned. That can leave one cell's modulus a fifth too high. The moduli are Voigt's averages, an upper bound. Neighbours are counted within 1.32 times the cation's usual distance to its three nearest anions, and their means are over the cations. The mean bond length averages each kind of bond's median. The formation energy is from the elements' crystals and molecules, whose runs had their own cutoff and k-meshes, with no correction. The electrons' responses are plain r²SCAN's. The spectrum is of independent electrons on a finer mesh, with the empty bands raised by HSE06's shift. Tauc's line is fitted where α is 30,000 to 200,000 per cm, and no gap is given where it ends well below the cells' lowest transitions. The index is at 633 nm, from ε∞ in a finite field, with that spectrum's dispersion.", "check_against_measurements": {"summary": "Against measurements on dense films and bulk glasses of oxides and oxynitrides, this method's mean error, and its root-mean-square error in a change, were: density 1% low and 5% (45 cases); Young's modulus 18% low and 21% (29 cases); index 1% high and 3% (34 cases); dielectric constant κ 3% low and 37% (76 cases); Tauc gap 13% low and 23% (31 cases, and 1 with no value). Over amorphous materials of all sorts, they were 1% high and 2% for 50 bond lengths, and 1% high and 13% for 53 coordination numbers. No formation energy or thermal conductivity was compared.", "properties": {"density": {"bar": "met", "least_change_taken_as_resolved": "12%"}, "Young's modulus": {"bar": "missed, with an error in a change of 21% (23% among films), against a bar of 11% and 64% for predicting no change", "least_change_taken_as_resolved": "26%"}, "refractive index": {"bar": "missed, with an error in a change of 4.1% among films, against a bar of 3.5% and 19% for predicting no change", "least_change_taken_as_resolved": "7%"}, "dielectric constant κ": {"bar": "missed, with an error in a change of 37% (45% among films), against a bar of 15% and 90% for predicting no change", "least_change_taken_as_resolved": "57%"}, "Tauc gap": {"bar": "missed, with an error in a change of 23%, against a bar of 9% and 39% for predicting no change", "least_change_taken_as_resolved": "26%"}, "mean bond length": {"bar": "missed, with an error in a change of 2.7% among films, against a bar of 2% and 22% for predicting no change", "least_change_taken_as_resolved": "4%"}, "mean coordination number": {"bar": "missed, with an error in a change of 13% (15% among films), against a bar of 10% and 69% for predicting no change", "least_change_taken_as_resolved": "17%"}}}, "atoms_in_the_cell": {"Hf": 27, "O": 68, "Ti": 7}, "density_g_per_cm3": 8.122, "youngs_modulus_gpa": 144.69, "mean_coordination": 6.088, "mean_bond_length_angstrom": 2.068, "formation_energy_ev_per_atom": -3.618, "bulk_modulus_gpa": 134.53, "shear_modulus_gpa": 54.776, "failures": [], "structure_from_the_learned_potential": {"cubic_cell_side_angstrom": 10.88, "positions_angstrom": {"Hf": [[10.455, 8.732, 4.945], [10.006, 6.217, 1.193], [4.988, 7.713, 5.176], [10.775, 1.532, 0.019], [7.059, 10.535, 7.557], [1.958, 6.063, 3.497], [5.427, 10.734, 4.855], [4.08, 2.944, 3.585], [9.654, 4.706, 8.538], [7.794, 3.38, 6.155], [6.482, 0.642, 1.907], [3.734, 6.57, 0.476], [8.856, 3.243, 1.601], [1.26, 7.682, 8.245], [5.386, 3.889, 0.675], [5.75, 5.455, 8.345], [4.465, 2.569, 7.341], [8.744, 0.706, 4.464], [10.192, 10.525, 7.883], [1.162, 0.43, 2.985], [4.215, 8.874, 9.351], [1.956, 3.678, 1.049], [0.649, 2.583, 5.443], [1.152, 9.238, 0.227], [2.395, 10.289, 6.262], [7.091, 5.583, 2.671], [8.983, 9.075, 1.648]], "O": [[3.151, 7.323, 2.303], [0.041, 8.062, 1.38], [0.012, 2.898, 1.554], [8.926, 2.182, 10.709], [9.458, 2.402, 5.673], [8.863, 7.592, 5.41], [2.919, 8.94, 7.759], [7.52, 4.693, 4.579], [8.708, 5.145, 6.692], [2.833, 10.246, 10.194], [3.416, 4.682, 10.86], [1.848, 1.317, 0.96], [6.06, 1.408, 8.365], [5.678, 3.871, 2.773], [5.84, 9.701, 8.853], [9.237, 4.949, 2.588], [0.544, 7.236, 4.13], [7.668, 6.183, 8.868], [2.367, 2.94, 6.851], [0.111, 3.489, 7.634], [7.006, 1.177, 5.828], [9.709, 9.859, 3.411], [1.842, 6.121, 7.236], [1.05, 5.523, 1.603], [8.359, 7.25, 2.235], [3.463, 6.296, 5.027], [4.075, 0.742, 6.331], [10.596, 1.46, 3.861], [4.59, 8.452, 0.456], [6.205, 9.31, 6.079], [2.226, 9.801, 1.973], [3.92, 4.619, 7.801], [8.554, 0.675, 8.546], [8.517, 9.087, 8.055], [6.403, 2.003, 0.365], [1.266, 10.081, 4.565], [0.564, 9.0, 6.787], [7.577, 10.213, 0.961], [4.632, 0.0, 1.095], [8.952, 7.821, 10.79], [0.109, 9.194, 9.325], [1.377, 4.471, 4.986], [6.425, 6.898, 4.11], [7.155, 10.597, 3.678], [5.994, 3.848, 9.594], [8.029, 1.901, 2.77], [5.443, 5.93, 1.262], [6.049, 6.649, 6.631], [4.643, 6.859, 9.346], [7.404, 4.436, 0.956], [3.748, 9.352, 5.178], [4.201, 3.526, 5.416], [9.821, 4.995, 10.531], [2.137, 7.615, 10.167], [3.859, 2.56, 1.179], [8.261, 3.275, 8.319], [2.213, 1.805, 3.98], [9.354, 10.415, 5.999], [10.615, 10.636, 0.988], [1.102, 3.164, 10.062], [0.944, 0.906, 6.748], [0.472, 0.887, 9.109], [10.316, 6.704, 8.423], [5.168, 9.123, 3.33], [5.003, 1.168, 3.393], [3.329, 1.89, 9.126], [2.866, 4.331, 2.769], [6.087, 3.803, 7.034]], "Ti": [[2.801, 4.905, 6.308], [7.669, 6.326, 5.611], [8.782, 7.597, 9.055], [1.444, 2.378, 8.42], [3.984, 9.181, 2.016], [7.271, 2.216, 9.48], [3.459, 1.015, 0.018]]}}, "structure_relaxed_by_dft": {"cubic_cell_side_angstrom": 10.847, "positions_angstrom": {"Hf": [[10.427, 8.722, 4.935], [9.969, 6.207, 1.195], [4.967, 7.69, 5.163], [10.75, 1.541, 0.001], [7.051, 10.499, 7.513], [1.936, 6.028, 3.505], [5.413, 10.693, 4.824], [4.061, 2.921, 3.571], [9.635, 4.696, 8.509], [7.766, 3.357, 6.131], [6.473, 0.63, 1.887], [3.696, 6.535, 0.478], [8.83, 3.24, 1.599], [1.25, 7.667, 8.23], [5.368, 3.882, 0.668], [5.727, 5.439, 8.324], [4.46, 2.551, 7.32], [8.716, 0.71, 4.437], [10.172, 10.492, 7.855], [1.113, 0.416, 2.957], [4.202, 8.845, 9.337], [1.944, 3.664, 1.048], [0.647, 2.574, 5.412], [1.149, 9.216, 0.235], [2.397, 10.263, 6.239], [7.058, 5.565, 2.678], [8.948, 9.054, 1.653]], "O": [[3.14, 7.306, 2.324], [0.033, 8.051, 1.389], [0.008, 2.901, 1.541], [8.902, 2.192, 10.673], [9.432, 2.388, 5.671], [8.825, 7.591, 5.408], [2.922, 8.907, 7.734], [7.505, 4.67, 4.569], [8.69, 5.128, 6.666], [2.823, 10.221, 10.173], [3.415, 4.65, 10.813], [1.837, 1.321, 0.961], [6.058, 1.403, 8.307], [5.658, 3.858, 2.767], [5.82, 9.673, 8.812], [9.214, 4.938, 2.591], [0.508, 7.211, 4.103], [7.649, 6.14, 8.841], [2.36, 2.922, 6.815], [0.118, 3.474, 7.595], [6.986, 1.164, 5.788], [9.721, 9.864, 3.393], [1.824, 6.092, 7.24], [1.06, 5.525, 1.58], [8.317, 7.24, 2.242], [3.431, 6.282, 5.025], [4.064, 0.734, 6.298], [10.544, 1.492, 3.829], [4.557, 8.419, 0.474], [6.184, 9.273, 6.058], [2.221, 9.78, 1.977], [3.896, 4.596, 7.783], [8.536, 0.679, 8.529], [8.496, 9.065, 8.045], [6.382, 1.996, 0.353], [1.257, 10.058, 4.558], [0.558, 8.978, 6.772], [7.59, 10.215, 0.9], [4.628, 10.84, 1.088], [8.944, 7.787, 10.771], [0.114, 9.174, 9.309], [1.359, 4.467, 4.965], [6.397, 6.865, 4.109], [7.154, 10.528, 3.635], [5.985, 3.833, 9.562], [7.989, 1.895, 2.767], [5.411, 5.911, 1.264], [6.015, 6.627, 6.621], [4.623, 6.832, 9.337], [7.384, 4.438, 0.952], [3.725, 9.322, 5.128], [4.192, 3.509, 5.402], [9.795, 4.97, 10.505], [2.132, 7.599, 10.141], [3.843, 2.549, 1.199], [8.244, 3.268, 8.285], [2.196, 1.794, 3.953], [9.303, 10.385, 5.987], [10.597, 10.626, 0.997], [1.102, 3.155, 10.022], [0.939, 0.901, 6.713], [0.474, 0.879, 9.072], [10.279, 6.689, 8.399], [5.184, 9.074, 3.331], [4.998, 1.152, 3.368], [3.333, 1.886, 9.089], [2.854, 4.32, 2.762], [6.069, 3.801, 7.014]], "Ti": [[2.793, 4.891, 6.299], [7.652, 6.309, 5.614], [8.744, 7.569, 9.035], [1.449, 2.369, 8.377], [3.956, 9.111, 2.049], [7.269, 2.196, 9.446], [3.472, 1.008, 0.033]]}}, "run_times": ["melt and quench on the learned potential PET-MAD-S 1.6 (with VASP's single points, to correct its pressure), 6 runs (99 to 102 atoms): 4,249 to 9,764 s each on 4 vCPUs (AMD EPYC, Intel Xeon).", "r²SCAN+rVV10 relaxation in VASP, 6 runs (99 to 102 atoms): 347 to 1,188 s each on 16 vCPUs (AMD EPYC, Intel Xeon).", "r²SCAN response to a field in VASP, 4 runs (99 to 102 atoms): 1,578 to 2,287 s each on 16 vCPUs (AMD EPYC).", "r²SCAN+rVV10 force constants in VASP, 4 runs (99 to 102 atoms): 641 to 985 s each on 16 vCPUs (Intel Xeon).", "r²SCAN+rVV10 elastic constants in VASP, 6 runs (99 to 102 atoms): 1,037 to 2,859 s each on 16 vCPUs (AMD EPYC, Intel Xeon).", "HSE06 levels in VASP, 4 runs (99 to 102 atoms): 203 to 519 s each on 16 vCPUs (AMD EPYC, Intel Xeon).", "r²SCAN optical spectrum in VASP, 4 runs (99 to 102 atoms): 660 to 1,382 s each on 16 vCPUs (AMD EPYC, Intel Xeon)."]}